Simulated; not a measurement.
{"formula": "Ta3VO8", "space_group": "Cm", "property": "relaxed structure and formation energy", "method": {"name": "r²SCAN+U (U = 1 eV on V)", "program": "dft", "known_error": "On oxides and halides with a U in our tests, it missed measured formation enthalpies by 0.03 eV per atom and volumes by 1% on average. Its competing phases and elements may have used any of our builds. Put on one zero, their energies agreed within 0.13 meV per atom in nine of ten, but about one magnetic run in fifty ended in another state."}, "notes": ["A learned potential took the relaxation's first steps, and DFT finished it. No distortion of lower symmetry was looked for, except any that an order of spins or orbitals brings, so the crystal may be unstable against one.", "The values with spin–orbit coupling rest on a further run, with no atom moved and the spins started along c. All the others leave it out.", "The hull is built from a list of measured and predicted phases of these elements, in the same method. Most of those were relaxed by a learned potential and then loosely by DFT, which in a few left the potential's cell as it was.", "The energies of the metals with a U, and of O₂, F₂ and Cl₂, each have a shift that is fitted to measured formation enthalpies.", "The states at the Fermi level are averaged over about 0.1 eV.", "A label such as Ta1 counts that element's sites, in the structure's order.", "The formation energy is relative to bcc Ta, V's fitted energy and O₂'s fitted energy.", "Our list of phases has no other structure of this formula, so none was compared.", "r²SCAN+U can choose the wrong magnetic order, or give one to a crystal that really has none."], "caution": "Some of these results are doubtful; see the notes after them.", "values": {"formation_energy_eV_per_atom": -2.926, "energy_above_hull_meV_per_atom": 95, "band_gap_eV": 0.0, "states_at_fermi_level_per_eV_per_atom": 0.1, "unenhanced_sommerfeld_coefficient_mJ_per_K2_per_mol_of_atoms": 0.22, "density_g_per_cm3": 7.55, "volume_Å3_per_atom": 13.23, "magnetic_order": "antiferromagnetic", "kind_of_order_is_decided_in_this_method": true, "net_moment_μB_per_formula_unit": 0.0, "formation_energy_with_spin_orbit_eV_per_atom": -2.923, "band_gap_with_spin_orbit_eV": 0.0, "states_at_fermi_level_with_spin_orbit_per_eV_per_atom": 0.11, "dimensions_of_bonding": 3, "is_polar": true, "nearest_neighbours_Å": {"Ta–O": 1.78, "V–O": 1.98}, "neighbours": {"Ta1, Ta2 and Ta3": "6 O at 1.78 to 2.23 Å [TaO₆ octahedron, uneven bonds, angles 73 to 106°]", "V": "6 O at 1.98 to 2.26 Å [VO₆ octahedron, uneven bonds, angles 78 to 102°]", "O1": "2 Ta at 1.88 and 1.93 Å (171° apart)", "O2 and O7": "3 Ta at 1.98 to 2.23 Å", "O3": "2 Ta at 1.86 and 2.22 Å and 1 V at 2.06 Å", "O4": "1 Ta at 1.78 Å and 1 V at 1.98 Å (Ta–O–V 172°)", "O5": "3 Ta (2 at 2.03 and 1 at 2.16 Å) and 1 V at 2.26 Å", "O6": "2 Ta at 2.02 Å and 1 V at 2.14 Å", "O8": "2 Ta at 2.06 and 2.12 Å and 2 V at 2.08 Å"}, "shortest_distances_of_other_pairs_Å": {"Ta–Ta": 3.05, "Ta–V": 3.12}, "lowest_mixture_of_other_formulas": [{"formula": "Ta2VO6", "space_group": "P4_2/mnm", "share_of_atoms": 0.75, "formation_energy_eV_per_atom": -3.032, "structure_is_from": "the Materials Project"}, {"formula": "Ta2O5", "space_group": "C2/c", "share_of_atoms": 0.175, "formation_energy_eV_per_atom": -3.196, "structure_is_by_analogy": true}, {"formula": "Ta4O5", "space_group": "P4_2/nmc", "share_of_atoms": 0.075, "formation_energy_eV_per_atom": -2.51, "structure_is_by_analogy": true}], "energy_above_that_mixture_meV_per_atom": 95}, "structure": {"cell": {"a": 12.37, "b": 4.004, "c": 6.695, "beta": 106.72}, "sites": [["Ta", "2a", 0, 0, 0], ["Ta", "2a", 0.1054, 0, 0.5918], ["Ta", "2a", 0.3169, 0, 0.0196], ["V", "2a", 0.4146, 0, 0.6052], ["O", "2a", 0.0642, 0, 0.2916], ["O", "2a", 0.1494, 0, 0.9386], ["O", "2a", 0.2625, 0, 0.673], ["O", "2a", 0.3531, 0, 0.2974], ["O", "2a", 0.4785, 0, 0.9572], ["O", "2a", 0.586, 0, 0.5971], ["O", "2a", 0.8287, 0, 0.9802], ["O", "2a", 0.9556, 0, 0.669]], "relaxed_in": "r²SCAN+U (U = 1 eV on V)", "before_relaxation": {"source": "a calculated one from the Alexandria database", "space_group": "Cm", "cell": {"a": 12.53, "b": 4.039, "c": 6.785, "beta": 106.62}, "sites": [["Ta", "2a", 0, 0, 0], ["Ta", "2a", 0.1039, 0, 0.5895], ["Ta", "2a", 0.3148, 0, 0.0164], ["V", "2a", 0.4125, 0, 0.6021], ["O", "2a", 0.0626, 0, 0.2897], ["O", "2a", 0.1486, 0, 0.9394], ["O", "2a", 0.2604, 0, 0.6729], ["O", "2a", 0.3496, 0, 0.2926], ["O", "2a", 0.478, 0, 0.9598], ["O", "2a", 0.5843, 0, 0.5917], ["O", "2a", 0.8287, 0, 0.9803], ["O", "2a", 0.9564, 0, 0.6711]]}}, "notes_on_the_results": {"notes": ["Through its 6 O, Ta1 shares edges with 3 Ta and 2 V, and corners with 4 Ta (Ta–O–Ta 154 to 171°). Through its 6 O, Ta2 shares edges with 2 Ta and 2 V, and corners with 3 Ta (Ta–O–Ta 166 to 171°) and 1 V. Through its 6 O, Ta3 shares edges with 3 Ta and 1 V, and corners with 3 Ta (Ta–O–Ta 154 to 161°) and 1 V. Through its 6 O, V shares edges with 5 Ta, and corners with 2 Ta and 2 V (V–O–V 149°).", "Occupations of the d shells' natural orbitals, out of 1 for each spin, with U = 1 eV on V: V, majority 0.95 × 2, 0.90, 0.16, 0.15 and minority 0.14, 0.13, 0.05 × 3.", "The electrons with a U may settle in several states, and this is the lowest that a search found in this cell.", "It has no gap, as the valence and conduction bands overlap, by at least 0.43 eV.", "With spin–orbit coupling it has no gap, as the valence and conduction bands overlap by at least 0.44 eV. Without it there is none, as they overlap by at least 0.43 eV. The two overlaps come from different k-points, so a change in them needn't all be the coupling's.", "The crystal comes out as a metal with its U, which suits insulators: a U favours moments, and an order of charges or orbitals that would open a gap can be missed."]}, "run_times": {"relaxation_and_ground_state": ["The learned potential PET-OMat, first guess at the structure, which DFT may not use (12 atoms): 10 s on 4 vCPUs (AMD EPYC).", "r²SCAN+U single point, 3 runs (12 atoms): from 11 s (200 k-points, light settings) to 58 s (72 k-points, spin-polarised) on 4 vCPUs, summing to 88 s.", "r²SCAN+U single point, 13 runs (spin-polarised): from 6 s (24 atoms, 3×3×3 k-mesh, light settings) to 2.0 min (24 atoms, 320 k-points) on 16 vCPUs (AMD EPYC), summing to 5.6 min.", "r²SCAN+U single point (12 atoms, 640 k-points, spin-polarised): 4 s on one H100 GPU.", "r²SCAN+U search for the lowest filling of the orbitals, 2 runs (spin-polarised, light settings): 11 s (12 atoms, 16 k-points) and 16 s (24 atoms, 8 k-points) on 4 vCPUs (AMD EPYC).", "r²SCAN+U relaxation, 2 runs (spin-polarised, 7 steps): 63 s (12 atoms, 240 k-points) and 1.9 min (24 atoms, 150 k-points) on 16 vCPUs.", "r²SCAN+U single point with band energies, 2 runs (24 atoms, 320 k-points, spin-polarised): 87 s (bands at 52 k-points) and 2.9 min (bands at 394 k-points) on 16 vCPUs (AMD EPYC).", "r²SCAN+U single point with density of states (24 atoms, 64 k-points, 512-point k-mesh for the density of states, spin-polarised): 61 s on 16 vCPUs (AMD EPYC).", "r²SCAN+U+SOC single point with density of states (24 atoms, 64 k-points, 512-point k-mesh for the density of states): 16 min on 32 vCPUs (AMD EPYC).", "r²SCAN+U+SOC single point with band energies (24 atoms, 64 k-points, bands at 13 k-points): 5.4 min on 16 vCPUs (AMD EPYC).", "Together these used 14 vCPU-hours and 4 s of an H100."]}}